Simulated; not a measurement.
{"formula": "Zn2PtO4", "space_group": "Imma", "property": "electric field gradients and quadrupole couplings", "method": {"name": "r²SCAN", "program": "dft", "known_error": "In our tests on 74 crystals, 83 quadrupole couplings of various elements lay typically 10% from the measured ones, and within 25% four times in five, though small ones can be far off."}, "notes": ["The gradients are for atoms at rest. Vzz is the tensor's principal value of largest size. A coupling is the size of eQVzz/h, for the isotope's tabulated quadrupole moment Q (Stone, IAEA, INDC(NDS)-0833, 2021). A site's number counts its element's sites in the structure's order.", "Spin–orbit coupling is left out, which can move the gradients at and beside Pt. In our tests it moved some heavy elements' by next to nothing, and Bi's in Bi₂Se₃ by over half.", "The remaining notes are on the crystal's structure and ground state.", "The gap of an oxide of Zn, Cd, In or tetravalent Sn in r²SCAN is often half the real one."], "values": {"sites": {"Zn1": {"Vzz_1e21_V_per_m2": 6.2, "asymmetry": 0.07, "Vzz_axis": "at 88° to its shortest bond (to O)", "isotope": "67Zn", "quadrupole_coupling_size_MHz": 18.3, "highest_NQR_line_MHz": 5.48}, "Zn2": {"Vzz_1e21_V_per_m2": -3.97, "asymmetry": 0.57, "Vzz_axis": "along b", "isotope": "67Zn", "quadrupole_coupling_size_MHz": 11.7, "highest_NQR_line_MHz": 3.32}, "Pt": {"Vzz_1e21_V_per_m2": null}, "O1": {"Vzz_1e21_V_per_m2": 9.66, "asymmetry": 0.62, "isotope": "17O", "quadrupole_coupling_size_MHz": 5.98, "highest_NQR_line_MHz": 1.68}, "O2": {"Vzz_1e21_V_per_m2": -11.0, "asymmetry": 0.27, "isotope": "17O", "quadrupole_coupling_size_MHz": 6.83, "highest_NQR_line_MHz": 2.02}}}, "structure": {"cell": {"a": 5.882, "b": 6.129, "c": 8.672}, "sites": [["Zn", "4c", 0.25, 0.25, 0.25], ["Zn", "4e", 0, 0.25, 0.6487], ["Pt", "4a", 0, 0, 0], ["O", "8h", 0, 0.0183, 0.233], ["O", "8i", 0.2271, 0.25, 0.9989]], "relaxed_in": "r²SCAN", "starting_structure": "a calculated one from the Materials Project"}, "ground_state": {"method": "r²SCAN", "program": "dft", "energy_above_hull_meV_per_atom": 13, "magnetic_order": "none"}, "notes_on_the_results": {"notes": ["In 10²¹ V/m², Vzz comes out as −16.7 (asymmetry 0.22) at Pt. That isn't given as a value, since it's what is left of large parts that cancel, on which our codes have disagreed.", "The remaining notes are on the crystal's structure and ground state.", "The crystal lies 13 meV per atom above another structure of this formula, one built by analogy with a form of Zn₂TiO₄, in space group P4_322."]}, "run_times": {"this_property": ["r²SCAN single point with electric field gradients (14 atoms, 288 k-points): 17 s on 4 vCPUs (AMD EPYC)."]}}